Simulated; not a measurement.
{"formula": "MgZnSe2", "space_group": "Pmn2_1", "property": "point defect", "of": {"defect": "Mg on Zn's site"}, "method": {"name": "r²SCAN+rVV10 supercell at one k-point, searched from several starting structures in PBEsol, corrected for its size, and set against HSE06's band edges", "program": "VASP 6.6.1, with our DFT code for the band edges and the permittivity, and pydefect 0.10.1 for the correction", "known_error": "This sort of defect wasn't checked systematically, but donors' levels deeper than 0.1 eV were 0.4 eV from measured ones on average, and anion vacancies' 0.6 eV; formation energies were 0.5 eV off for Schottky and Frenkel pairs, nearly all in halides, and a like calculation of neutral oxygen vacancies was 0.8 eV off."}, "notes": ["Charges from +2 to −2 were calculated, in a supercell of 48 atoms whose images lie 10.0 Å apart. There, at one mean-value k-point, away from Γ, VASP relaxed 17 defect structures with PBEsol, and then, with r²SCAN+rVV10, the best at each charge that the defect held. A relaxation stops, often at its first step in the second functional, once it is predicted to gain under 4 meV more in the first or 8 meV in the second, and that gain is counted. One that runs out of steps may have up to 50 meV left. The size correction (after Kumagai and Oba) uses a static permittivity of 7.8 to 8.0 by axis.", "An electron that might trap itself beside it wasn't sought. Only the nearest neighbours are listed, so longer bonds may be left out. HSE06 often makes so wide a gap too narrow, by a few tenths of an eV or, in the widest, by over 2 eV, so levels may lie further from one edge or both than is given, and one just inside the true gap may be missed. The edges' error also passes into the formation energies of charged states, and of those with a shallow or localised carrier.", "The remaining notes are on the crystal's structure and ground state.", "The gap in r²SCAN+rVV10 is typically 20 to 30% too narrow, by our tests."], "caution": "Some of these results are doubtful; see the notes after them.", "values": {"host_band_gap_eV": 2.98, "stable_charges": [0], "transition_levels": [], "formation_energy_with_fermi_level_at_valence_band_top_eV": {"0": 0.04}, "formation_energy_with_fermi_level_in_mid_gap_eV": 0.04, "growth_for_these_energies": {"favours_the_defect": "most", "chemical_potentials_from_elements_at_0_K_eV": {"Mg": -1.29, "Zn": 0.0}, "in_equilibrium_with": ["the phases into which the crystal would decompose, in its place", "solid MgSe from the Materials Project", "solid ZnSe from the Materials Project"]}}, "structure": {"cell": {"a": 4.08, "b": 8.203, "c": 5.783}, "sites": [["Mg", "2a", 0, 0.1315, 0], ["Zn", "2a", 0, 0.6188, 0.004], ["Se", "2a", 0, 0.3832, 0.264], ["Se", "2a", 0, 0.8679, 0.2374]], "relaxed_in": "r²SCAN+rVV10", "starting_structure": "a calculated one from the Alexandria database"}, "ground_state": {"method": "r²SCAN+rVV10", "program": "our DFT code", "energy_above_hull_meV_per_atom": 25, "magnetic_order": "none"}, "notes_on_the_results": {"notes": ["Aligned by the mean electrostatic potential, HSE06's valence-band top lies 0.34 eV below r²SCAN+rVV10's, and its conduction-band bottom 0.16 eV above r²SCAN+rVV10's, whose gap is 2.48 eV with the supercell's settings. Unless it is said below, a deep level stays put while those edges move, so its depth changes by that edge's shift.", "The defect is neutral at every Fermi level, with no level in the gap.", "At a charge of 0, it has 4 Se at 2.56 Å, where Zn had 4 Se at 2.46 Å.", "These energies put the crystal 25 meV per atom above its competing phases of other formulas, which is within the functional's error, so it is taken as level with them, which narrows the chemical potentials' range or fixes them.", "With the Fermi level at the valence-band top, the formation energy is 1.54 eV at a charge of +2. By these runs that charge is never stable, and in a larger cell the defect may not keep it.", "Another form of this crystal is 1 meV per atom lower, so this one may be unstable to a distortion that this supercell can't hold."]}, "run_times": {"this_property": ["Our DFT code, r²SCAN single point, 2 runs (8 atoms): 10 s (48 k-points) and 13 s (210 k-points) on 4 vCPUs.", "Our DFT code, r²SCAN single point with band energies, 3 runs (8 atoms): from 6 s (48 k-points, bands at 4 k-points) to 13 s (48 k-points, bands at 87 k-points) on 4 vCPUs (AMD EPYC), summing to 26 s.", "Our DFT code, HSE06 single point (8 atoms, 64 k-points): 44 s on 16 vCPUs (Intel Xeon).", "Our DFT code, r²SCAN DFPT Γ-point phonons, permittivity and Born charges with their ground state (8 atoms, 80 k-points, 350-point k-mesh for the density and further k-points of its own for the field's response): 2.2 min on 4 vCPUs (AMD EPYC 9R45).", "pydefect, finite-size charge corrections, 16 runs: 2 to 4 s each on 4 vCPUs (AMD EPYC), summing to 36 s.", "Its runs, timed or not, include those on the perfect crystal, and any on an element, but not those behind its hull of competing phases."]}}